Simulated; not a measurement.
{"formula": "Ag3AuSeS", "space_group": "I2_13", "property": "point defect", "of": {"defect": "Co on Ag's site", "site": ["Ag", "12b", 0.3694, 0, 0.25]}, "method": {"name": "HSE06 supercell at one k-point, with the atoms held where r²SCAN left them after a search in PBEsol, and corrected for its size", "program": "VASP 6.6.1, with our DFT code for the band gap and the permittivities, and pydefect 0.10.1 for the correction", "known_error": "Twelve levels of V to Ni in five semiconductors, none an oxide or halide, lay 0.2 eV too near the valence band on average and up to 0.75."}, "notes": ["Only the nearest neighbours are listed, so longer bonds may be left out.", "The remaining notes are on the crystal's structure and ground state.", "r²SCAN puts Cu's and Ag's filled d levels too high, so such a compound's gap is typically 0.6 to 1.1 eV too narrow, and can close."], "caution": "Some of these results are doubtful; see the notes after them.", "structure": {"cell": {"a": 9.905}, "sites": [["Ag", "12b", 0.3694, 0, 0.25], ["Ag", "12b", 0.8633, 0, 0.25], ["Au", "8a", 0.1245, 0.1245, 0.1245], ["Se", "8a", 0.4808, 0.4808, 0.4808], ["S", "8a", 0.2622, 0.2622, 0.2622]], "relaxed_in": "r²SCAN", "starting_structure": "a calculated one from the Materials Project"}, "values": {"host_band_gap_eV": 1.0, "stable_charges": [1, 0], "further_charges_may_be_stable": true, "transition_levels": [{"charges": "+1/0", "above_valence_band_eV": null, "below_conduction_band_eV": null}]}, "ground_state": {"method": "r²SCAN", "program": "our DFT code", "energy_above_hull_meV_per_atom": 5, "magnetic_order": "none"}, "notes_on_the_results": {"notes": ["Charges from +4 to −2 were calculated, in a supercell of 48 atoms whose images lie 9.9 Å apart. There, at one mean-value k-point, away from Γ, VASP relaxed 45 defect structures with PBEsol, and then, with r²SCAN, the best at each charge that the defect held. A relaxation stops, often at its first step in the second functional, once it is predicted to gain under 4 meV more in the first or 8 meV in the second, and that gain is counted. One that runs out of steps may have up to 50 meV left. The size correction (after Kumagai and Oba) uses a static permittivity of 21, from our DFT code's perturbation theory with r²SCAN. That functional gives this crystal a direct gap of only 0.49 eV, so the permittivity is a rough one, from a coarse k-mesh that avoids the points of high symmetry. Of two sites it is on the one that is lowest at a charge of +2, by 0.24 eV in PBEsol. Its other charges were started only there, and on another site its levels may differ.", "VASP then ran HSE06 on two of the defect's structures and on the perfect cell, with the atoms held. Those are the states that were stable in r²SCAN or might become so, with any other spin that lay lowest in PBEsol but that neither of the two could hold, and the hybrid hasn't tested any other charge. The valence-band top is the perfect cell's highest level, moved by r²SCAN's step from its k-point to the true top, and the gap of 1.0 eV is HSE06's by our DFT code. These values leave out spin–orbit coupling, which widens the ground state's gap by 0.02 eV.", "As the Fermi level rises through the gap, the defect's charge goes from +1 to 0. (+1/0) isn't settled: at a charge of 0, a further electron may well be held like the one before it, but this method can't show by how much. It isn't known whether the defect can turn negative.", "Counting from the valence-band top, the study from r²SCAN's energies, in the same gap, has (+1/0) not settled.", "At a charge of +1, with three unpaired electrons and 89% of the atoms' spin on one Co, it has 2 S at 2.37 Å, 2 Se at 2.51 Å, 3 Ag at 3.06 to 3.23 Å and 2 Au at 3.09 Å, where Ag had 2 Se at 2.73 Å, 2 S at 2.81 Å, 2 Au at 2.99 Å and 4 Ag at 3.01 to 3.06 Å (of which 1 Ag is now 3.28 Å away).", "At a charge of +4 and −2 at least one starting structure didn't settle, or rearranged the whole cell, and is left out. Where Co has a partly filled d or f shell, its levels are less sure, since its structures and spins come from semilocal functionals, and a hybrid too can misplace such a shell.", "These further numbers aren't settled. By HSE06's own states, at +1 and 0, (+1/0) lies 0.34 eV inside the conduction band."]}, "run_times": {"this_property": ["Our DFT code, HSE06 single point with band energies (24 atoms, 32 k-points, bands at 1 k-point): 2.5 min on 32 vCPUs (Intel Xeon).", "Our DFT code, r²SCAN single point with band energies (24 atoms, 32 k-points, bands at 4 k-points): 40 s on 4 vCPUs (Intel Xeon).", "Our DFT code, r²SCAN DFPT permittivity and Born charges with their ground state (24 atoms, 3×3×3 k-mesh): 20 min on 16 vCPUs (Intel Xeon).", "Our DFT code, r²SCAN DFPT Γ-point phonons with their ground state (24 atoms, 3×3×3 k-mesh): 68 min on 16 vCPUs (AMD EPYC).", "pydefect, finite-size charge corrections, 47 runs: 1 to 3 s each on 4 vCPUs, summing to 1.7 min.", "Its runs, timed or not, include those on the perfect crystal, and the semilocal search for the defect's structures."]}}